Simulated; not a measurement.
{"formula": "Cu2InAlS4", "space_group": "I-42m", "property": "large polarons", "method": {"name": "r²SCAN, by Fröhlich's model and Feynman's solution of it, from the band masses, the Born charges and the vibrations at Γ", "program": "dft", "known_error": "In our tests on six simple semiconductors and halides, the electrons' coupling lay within 20% of the value that follows from measurements in five (listed by Devreese, arXiv:cond-mat/0004497) and was half of it in CuCl (whose measured phonon we took from memory), and holes, edges of d or f bands and compounds of Pb, Bi or Po weren't tested."}, "notes": ["Spin–orbit coupling is left out. Where the edge is made of the p, d or f levels of In, it can change a mass severalfold, and the other values change with the mass.", "Masses are in electron masses, at the polar phonons' energy from each band edge, and α is the Fröhlich coupling. The model leaves out short-range forces, which can trap a carrier whatever its α.", "The remaining notes are on the crystal's structure and ground state.", "r²SCAN puts Cu's and Ag's filled d levels too high, so such a compound's gap is typically 0.6 to 1.1 eV too narrow, and can close."], "caution": "Some of these results are doubtful; see the notes after them.", "structure": {"cell": {"a": 5.416, "c": 10.739}, "sites": [["Cu", "4d", 0, 0.5, 0.25], ["In", "2a", 0, 0, 0], ["Al", "2b", 0, 0, 0.5], ["S", "8i", 0.2325, 0.2325, 0.3689]], "relaxed_in": "r²SCAN", "starting_structure": "a calculated one from the Alexandria database"}, "values": {"electron_frohlich_coupling": 0.359, "electron_polaron_binding_meV": 13, "electron_polaron_mass_m_e": 0.22, "hole_frohlich_coupling": 0.752, "hole_polaron_binding_meV": 28, "hole_polaron_mass_m_e": 1.0, "mean_longitudinal_polar_phonon_meV": 36}, "ground_state": {"method": "r²SCAN", "program": "dft", "energy_above_hull_meV_per_atom": 4, "magnetic_order": "none"}, "notes_on_the_results": {"notes": ["ε∞ is 6.86 and ε₀ is 9.45, and 1/ε∞ − 1/ε₀, as a mean over directions, is 0.0398. The longitudinal polar modes that screen most lie between 13 and 57 meV. One mean stands for them only roughly.", "Electrons, at Γ: the conductivity mass is 0.20, and α uses ⟨√m⟩² = 0.20. Summed over the polar modes, α is 0.36, and with a mean phonon of 36 meV the length √(ħ/2mω) is 22.7 Å. The polaron is bound by 13.1 meV, and its mass is 0.22.", "Holes, at Γ: the conductivity mass is 0.88, and α uses ⟨√m⟩² = 0.89, over 2 bands. Summed over the polar modes, α is 0.75, and with a mean phonon of 36 meV the length √(ħ/2mω) is 10.9 Å. The polaron is bound by 27.5 meV, and its mass is 1.0. With the band's anisotropy, the coupling is taken to add to the polaron's mass as α = 0.83 would in a round band. By direction and band, the masses run from about 0.23 to 3.9 or more, so one mass stands for them only roughly.", "With so narrow a calculated gap, ε∞ and a light band's mass can be far off, and the polarons' values with them."]}, "run_times": {"this_property": ["r²SCAN DFPT Γ-point phonons, permittivity and Born charges with their ground state (8 atoms, 147 k-points, 9×9×9 k-mesh for the density and further k-points of its own for the field's response): 49 s on 16 vCPUs (AMD EPYC).", "r²SCAN single point with band energies (8 atoms, 147 k-points, bands at 49 k-points): 11 s on 4 vCPUs (AMD EPYC).", "Together these used 14 vCPU-minutes."]}}